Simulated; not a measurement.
{"material": "amorphous Nb₂₆Pb₁₆Te₅₈ oxide", "family": "optical oxide films and glasses", "design": {"base": "Te", "second": "Nb", "second_percent": 26, "third": "Pb", "third_percent": 16, "fourth": null, "fourth_percent": 0}, "nominal_atomic_percent": {"Nb": 8.75, "O": 66.33, "Pb": 5.39, "Te": 19.53}, "method": "The learned potential PET-MAD-S 1.6 cooled 6 melts of about 99 atoms (starting temperature 3200 to 3500 K) at 70 to 78 K/ps, with its pressure corrected to DFT's, to 45% of their starting temperature, and then to 300 K in a few ps. r²SCAN+rVV10 then relaxed each glass's atoms and volume at 0 K. Springs kept the hot anions from pairing. So fast a quench leaves more disorder than a real glass has, and the composition may really crystallise or unmix. VASP then calculated the cells in r²SCAN+rVV10 at one k-point, without spin. A cell counts as relaxed if no force is over 0.15 eV/Å. A learned potential proposes how the ions follow a strain or a field, and directions in which it slides are pinned. That can leave one cell's modulus a fifth too high. The moduli are Voigt's averages, an upper bound. Neighbours are counted within 1.32 times the cation's usual distance to its three nearest anions, and their means are over the cations. The mean bond length averages each kind of bond's median. The formation energy is from the elements' crystals and molecules, whose runs had their own cutoff and k-meshes, with no correction. The electrons' responses are plain r²SCAN's. The spectrum is of independent electrons on a finer mesh, with the empty bands raised by HSE06's shift. Tauc's line is fitted where α is 30,000 to 200,000 per cm, and no gap is given where it ends well below the cells' lowest transitions. The index is at 633 nm, from ε∞ in a finite field, with that spectrum's dispersion.", "check_against_measurements": {"summary": "Against measurements on dense films and bulk glasses of oxides and oxynitrides, this method's mean error, and its root-mean-square error in a change, were: density 1% low and 5% (45 cases); Young's modulus 18% low and 21% (29 cases); index 1% high and 3% (34 cases); dielectric constant κ 3% low and 37% (76 cases); Tauc gap 13% low and 23% (31 cases, and 1 with no value). Over amorphous materials of all sorts, they were 1% high and 2% for 50 bond lengths, and 1% high and 13% for 53 coordination numbers. No formation energy or thermal conductivity was compared.", "properties": {"density": {"bar": "met", "least_change_taken_as_resolved": "12%"}, "Young's modulus": {"bar": "missed, with an error in a change of 21% (23% among films), against a bar of 11% and 64% for predicting no change", "least_change_taken_as_resolved": "26%"}, "refractive index": {"bar": "missed, with an error in a change of 4.1% among films, against a bar of 3.5% and 19% for predicting no change", "least_change_taken_as_resolved": "7%"}, "dielectric constant κ": {"bar": "missed, with an error in a change of 37% (45% among films), against a bar of 15% and 90% for predicting no change", "least_change_taken_as_resolved": "57%"}, "Tauc gap": {"bar": "missed, with an error in a change of 23%, against a bar of 9% and 39% for predicting no change", "least_change_taken_as_resolved": "26%"}, "mean bond length": {"bar": "missed, with an error in a change of 2.7% among films, against a bar of 2% and 22% for predicting no change", "least_change_taken_as_resolved": "4%"}, "mean coordination number": {"bar": "missed, with an error in a change of 13% (15% among films), against a bar of 10% and 69% for predicting no change", "least_change_taken_as_resolved": "17%"}}}, "density_g_per_cm3": {"mean": 5.713, "standard_error": 0.047, "cells": 6}, "youngs_modulus_gpa": {"mean": 47.792, "standard_error": 2.089, "cells": 6}, "refractive_index": {"mean": 2.187, "standard_error": 0.022, "cells": 4}, "static_dielectric_constant": {"mean": 24.504, "standard_error": 2.626, "cells": 4}, "tauc_gap_ev": {"mean": 3.683, "standard_error": 0.051, "cells": 4}, "mean_coordination": {"mean": 4.81, "standard_error": 0.043, "cells": 6}, "mean_bond_length_angstrom": {"mean": 2.095, "standard_error": 0.013, "cells": 6}, "formation_energy_ev_per_atom": {"mean": -1.679, "standard_error": 0.024, "cells": 6}, "reuss_lower_bound_on_youngs_modulus_gpa": 42.411, "neighbours": {"Nb": {"O": {"number": 5.731, "median_distance_angstrom": 1.984}}, "O": {"Nb": {"number": 0.756, "median_distance_angstrom": 1.984}, "Pb": {"number": 0.541, "median_distance_angstrom": 2.574}, "Te": {"number": 1.145, "median_distance_angstrom": 1.942}}, "Pb": {"O": {"number": 6.656, "median_distance_angstrom": 2.574}}, "Te": {"O": {"number": 3.888, "median_distance_angstrom": 1.942}}}, "spectrum": {"note": "Near and below the gap it includes the defect states that so fast a quench leaves.", "photon_energy_ev": [2.7, 3.2, 3.7, 4.2, 4.7, 5.2, 5.7, 6.2, 6.7], "epsilon_2": [0.0, 0.0, 0.052, 0.62, 2.053, 3.731, 5.103, 5.774, 5.925]}, "notes_on_the_results": {"remarks": ["HSE06's highest filled and lowest empty levels at Γ, which may be a defect's, lie 3.77, 3.59, 3.82, 3.99 eV apart in the cells. It puts the six levels on each side of the gap 0.87 eV further apart, on average, than r²SCAN does.", "Tauc's line is fitted to the cells' mean r²SCAN spectrum of independent electrons, raised by that much, where α is 30,000 to 200,000 cm⁻¹. α first reaches 10,000 cm⁻¹ at 3.90 eV and 100,000 cm⁻¹ at 4.40 eV.", "The cells' own indices are 2.149, 2.249, 2.170, 2.177, and those cells' mean density is 5.700 g/cm³."]}, "run_times": ["melt and quench on the learned potential PET-MAD-S 1.6 (with VASP's single points, to correct its pressure), 6 runs (97 to 102 atoms): 5,488 to 9,330 s each on 4 vCPUs (AMD EPYC).", "r²SCAN+rVV10 relaxation in VASP, 6 runs (97 to 102 atoms): 845 to 2,644 s each on 16 vCPUs (AMD EPYC, Intel Xeon).", "r²SCAN response to a field in VASP, 4 runs (97 to 102 atoms): 2,818 to 3,556 s each on 16 vCPUs (AMD EPYC).", "r²SCAN response to a field in VASP (again, by damped steps, as the Born charges had missed their sum rule) (97 atoms): 5,662 s on 16 vCPUs (AMD EPYC).", "r²SCAN+rVV10 force constants in VASP, 4 runs (97 to 102 atoms): 665 to 1,228 s each on 16 vCPUs (AMD EPYC).", "r²SCAN+rVV10 elastic constants in VASP, 6 runs (97 to 102 atoms): 1,064 to 1,359 s each on 16 vCPUs (AMD EPYC, Intel Xeon).", "HSE06 levels in VASP, 4 runs (97 to 102 atoms): 251 to 324 s each on 16 vCPUs (AMD EPYC).", "r²SCAN optical spectrum in VASP, 4 runs (97 to 102 atoms): 800 to 1,878 s each on 16 vCPUs (AMD EPYC, Intel Xeon)."]}